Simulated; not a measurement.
{"formula": "Pt8Ag", "space_group": "P-31m", "property": "relaxed structure and formation energy", "method": {"name": "r²SCAN", "program": "dft", "known_error": "On alloys and other crystals with few anions or none in our tests, it missed measured formation enthalpies by 0.05 eV per atom and volumes by 1.5% on average. Its competing phases and elements may have used any of our builds. Put on one zero, their energies agreed within 0.13 meV per atom in nine of ten, but about one magnetic run in fifty ended in another state."}, "notes": ["A learned potential took the relaxation's first steps, and DFT finished it. No distortion of lower symmetry was looked for, except any that an order of spins or orbitals brings, so the crystal may be unstable against one.", "The values with spin–orbit coupling rest on a further run, with no atom moved. All the others leave it out.", "The hull is built from a list of measured and predicted phases of these elements, in the same method. Most of those were relaxed by a learned potential and then loosely by DFT, which in a few left the potential's cell as it was.", "In our tests the cohesive energies of 22 transition metals missed by 0.4 eV per atom on average, and a compound carries its elements' errors in proportion.", "The states at the Fermi level are averaged over about 0.1 eV.", "A label such as Pt1 counts that element's sites, in the structure's order.", "The formation energy is relative to fcc Pt and fcc Ag.", "Our list of phases has no other structure of this formula, so none was compared."], "values": {"formation_energy_eV_per_atom": 0.018, "energy_above_hull_meV_per_atom": 36, "cohesive_energy_eV_per_atom": 5.35, "band_gap_eV": 0.0, "states_at_fermi_level_per_eV_per_atom": 1.44, "unenhanced_sommerfeld_coefficient_mJ_per_K2_per_mol_of_atoms": 3.39, "density_g_per_cm3": 19.94, "volume_Å3_per_atom": 15.44, "magnetic_order": "none", "formation_energy_with_spin_orbit_eV_per_atom": 0.018, "band_gap_with_spin_orbit_eV": 0.0, "states_at_fermi_level_with_spin_orbit_per_eV_per_atom": 1.33, "dimensions_of_bonding": 3, "is_polar": false, "nearest_neighbours_Å": {"Pt–Ag": 2.79, "Pt–Pt": 2.79}, "neighbours": {"Pt1": "9 Pt at 2.79 Å and 3 Ag at 2.79 Å [cuboctahedron]", "Pt2": "11 Pt (6 at 2.79, 3 at 2.80 and 2 at 2.81 Å) and 1 Ag at 2.80 Å [cuboctahedron]", "Ag": "12 Pt (6 at 2.79 and 6 at 2.80 Å) [cuboctahedron]"}, "lowest_mixture_of_other_formulas": [{"formula": "Pt", "share_of_atoms": 0.778}, {"formula": "PtAg", "space_group": "R-3m", "share_of_atoms": 0.222, "formation_energy_eV_per_atom": -0.082, "structure_is_from": "the Materials Project"}], "energy_above_that_mixture_meV_per_atom": 36}, "structure": {"cell": {"a": 4.834, "c": 6.864}, "sites": [["Pt", "2c", "1/3", "2/3", 0], ["Pt", "6k", 0.3347, 0, 0.3328], ["Ag", "1a", 0, 0, 0]], "relaxed_in": "r²SCAN", "before_relaxation": {"source": "a calculated one from the Alexandria database", "space_group": "P-31m", "cell": {"a": 4.872, "c": 6.923}, "sites": [["Pt", "2c", "1/3", "2/3", 0], ["Pt", "6k", 0.3354, 0, 0.333], ["Ag", "1a", 0, 0, 0]]}}, "notes_on_the_results": {"notes": ["The relaxed crystal is itself among the listed phases, one from Alexandria.", "No lower state came from starting with parallel or opposed spins."]}, "run_times": {"relaxation_and_ground_state": ["The learned potential PET-MAD, first guess at the structure, which DFT may not use (9 atoms): 17 s on 4 vCPUs (Intel Xeon).", "r²SCAN single point, 10 runs: from 5 s (9 atoms, 294 k-points, light settings) to 66 s (18 atoms, 147 k-points, spin-polarised, light settings) on 4 vCPUs, summing to 3.6 min.", "r²SCAN single point, 2 runs (9 atoms, 320 k-points, spin-polarised, light settings): 7 to 29 s each on 16 vCPUs.", "r²SCAN relaxation, 2 runs (9 atoms, 4 steps): 14 s (294 k-points) and 15 s (648 k-points) on 4 vCPUs.", "r²SCAN single point with band energies (9 atoms, 384 k-points, bands at 185 k-points): 20 s on 4 vCPUs (AMD EPYC 9R45).", "r²SCAN single point with density of states (9 atoms, 180 k-points, 1,440-point k-mesh for the density of states): 13 s on 4 vCPUs (Intel Xeon 6975P-C).", "r²SCAN+SOC single point with density of states (9 atoms, 180 k-points, 1,440-point k-mesh for the density of states): 22 s on 16 vCPUs (AMD EPYC).", "Together these used 35 vCPU-minutes."]}}